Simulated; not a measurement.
{"formula": "Nb2Pd8Ge", "space_group": "Immm", "property": "Bader charges", "method": {"name": "r²SCAN, with Bader's analysis of the density", "program": "our DFT code", "known_error": "In our tests on over 100 crystals, our DFT code's and VASP's mean charges of an element differed by 0.01 e in the median, and by about 0.3 e at most, in perchlorates, where our DFT code's match a calculation with all the electrons."}, "notes": ["Sites are numbered by element in the order of the structure's list, and are given only where an element's atoms differ by 0.05 e or more.", "A Bader charge is not an oxidation state: in a salt it's usually smaller, and in an alloy it also counts how the atoms share the space.", "Our own script averages the atoms' charges, and gives any maximum of the density on a bond between two like atoms of a non-metal or metalloid to those atoms.", "Electrons between the atoms, as in an electride, count as an atom's unless the density has a maximum there."], "structure": {"cell": {"a": 4.562, "b": 5.629, "c": 13.437}, "sites": [["Nb", "4i", 0, 0, 0.1903], ["Pd", "4g", 0, 0.2456, 0], ["Pd", "4j", 0.5, 0, 0.3131], ["Pd", "8l", 0, 0.2632, 0.3632], ["Ge", "2c", 0.5, 0.5, 0]], "relaxed_in": "r²SCAN", "starting_structure": "a calculated one from the Alexandria database"}, "values": {"mean_charges_e": {"Nb": 1.5, "Pd": -0.44, "Ge": 0.53}, "charges_of_unlike_sites_e": {"Pd1": -0.32, "Pd2": -0.48, "Pd3": -0.48}, "mean_basin_volumes_Å3": {"Nb": 13.0, "Pd": 16.8, "Ge": 12.3}}, "ground_state": {"method": "r²SCAN", "program": "our DFT code", "energy_above_hull_meV_per_atom": 78, "magnetic_order": "none"}, "run_times": {"this_property": ["Our DFT code, r²SCAN single point with Bader charges (11 atoms, 540 k-points): 50 s on 4 vCPUs (AMD EPYC)."]}}